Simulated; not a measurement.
{"formula": "MnSn2F11", "space_group": "C2", "property": "electric field gradients and quadrupole couplings", "method": {"name": "r²SCAN+U (U = 1.7 eV on Mn)", "program": "dft", "known_error": "In our tests on 74 crystals, none a known magnet or with a U, 83 quadrupole couplings lay typically 10% from the measured ones, but small ones can be far off, and in four salts with nearly degenerate d orbitals Fe's Mössbauer splittings were mostly 1.6 to 3 times too large."}, "notes": ["The gradients are for atoms at rest. Vzz is the tensor's principal value of largest size. A coupling is the size of eQVzz/h, for the isotope's tabulated quadrupole moment Q (Stone, IAEA, INDC(NDS)-0833, 2021). A site's number counts its element's sites in the structure's order.", "Spin–orbit coupling is left out, which can move the gradients at and beside Sn. In our tests it moved some heavy elements' by next to nothing, and Bi's in Bi₂Se₃ by over half.", "The gradients are those of the magnetic state, whose order, uneven filling of the orbitals or slight distortion can give a site a gradient or an asymmetry that the structure's symmetry forbids. Where it makes a site's atoms differ, the largest is given. An NQR line leaves out the hyperfine field of that order, which would split it.", "The remaining notes are on the crystal's structure and ground state.", "In our tests on five chlorides and bromides, the gap in r²SCAN with a U was up to 1.5 eV too narrow. We have tested no fluoride, whose gap may be several eV too narrow.", "r²SCAN+U can choose the wrong magnetic order, or give one to a crystal that really has none."], "caution": "The crystal's structure or ground state is in some doubt; see the notes after the results.", "structure": {"cell": {"a": 13.084, "b": 7.839, "c": 9.233, "beta": 131.18}, "sites": [["Mn", "2a", 0, 0, 0], ["Mn", "2b", 0, 0.3288, 0.5], ["Sn", "4c", 0.2304, 0.7888, 0.9376], ["Sn", "4c", 0.2494, 0.4886, 0.4442], ["F", "4c", 0.0547, 0.7025, 0.7313], ["F", "4c", 0.0784, 0.4929, 0.1918], ["F", "4c", 0.0906, 0.0059, 0.2569], ["F", "4c", 0.1064, 0.1267, 0.5224], ["F", "4c", 0.1022, 0.3284, 0.7626], ["F", "4c", 0.1132, 0.1912, 0.0254], ["F", "4c", 0.1396, 0.8472, 0.0481], ["F", "4c", 0.1434, 0.465, 0.5383], ["F", "4c", 0.1982, 0.8578, 0.6933], ["F", "4c", 0.2147, 0.7411, 0.467], ["F", "4c", 0.2522, 0.5464, 0.0527]], "relaxed_in": "r²SCAN+U (U = 1.7 eV on Mn)", "starting_structure": "a calculated one from the Alexandria database"}, "values": {"sites": {"Mn1": {"Vzz_1e21_V_per_m2": 10.3, "asymmetry": 0.08, "Vzz_axis": "towards a neighbouring F", "isotope": "55Mn", "quadrupole_coupling_size_MHz": 82.3, "highest_NQR_line_MHz": 24.7}, "Mn2": {"Vzz_1e21_V_per_m2": 10.6, "asymmetry": 0.14, "Vzz_axis": "towards a neighbouring F", "isotope": "55Mn", "quadrupole_coupling_size_MHz": 84.5, "highest_NQR_line_MHz": 25.2}, "Sn1": {"Vzz_1e21_V_per_m2": -10.5, "asymmetry": 0.51}, "Sn2": {"Vzz_1e21_V_per_m2": -8.99, "asymmetry": 0.36}, "F1": {"Vzz_1e21_V_per_m2": 16.2, "asymmetry": 0.26}, "F2": {"Vzz_1e21_V_per_m2": 16.0, "asymmetry": 0.2}, "F3": {"Vzz_1e21_V_per_m2": 17.4, "asymmetry": 0.09}, "F4": {"Vzz_1e21_V_per_m2": 16.3, "asymmetry": 0.15}, "F5": {"Vzz_1e21_V_per_m2": 18.0, "asymmetry": 0.06}, "F6": {"Vzz_1e21_V_per_m2": 16.4, "asymmetry": 0.16}, "F7": {"Vzz_1e21_V_per_m2": 13.9, "asymmetry": 0.33}, "F8": {"Vzz_1e21_V_per_m2": 14.4, "asymmetry": 0.32}, "F9": {"Vzz_1e21_V_per_m2": 16.5, "asymmetry": 0.14}, "F10": {"Vzz_1e21_V_per_m2": 17.6, "asymmetry": 0.19}, "F11": {"Vzz_1e21_V_per_m2": 16.7, "asymmetry": 0.07}}}, "ground_state": {"method": "r²SCAN+U", "program": "dft", "energy_above_hull_meV_per_atom": 67, "magnetic_order": "ferromagnetic"}, "notes_on_the_results": {"notes": ["By Löwdin's projections, Mn1's d orbitals hold 4.81 electrons, and dxy + dx²−y² − (dxz + dyz)/2 − dz² is +0.57, with z along the axis of Vzz; Mn2's d orbitals hold 4.80 electrons, and dxy + dx²−y² − (dxz + dyz)/2 − dz² is +0.57, with z along the axis of Vzz. These counts move charge from anions to cations, so they compare only between sites with like neighbours, and to about 0.03 electron. A positive imbalance makes Vzz more positive, but uneven p orbitals, which aren't counted, often outweigh it.", "The remaining notes are on the crystal's structure and ground state.", "The electrons with a U may settle in several states, and this is the lowest that a search found in this cell."]}, "run_times": {"this_property": ["r²SCAN+U single point with electric field gradients (28 atoms, 128 k-points, spin-polarised): 91 s on 16 vCPUs (AMD EPYC).", "r²SCAN+U single point (28 atoms, 128 k-points, spin-polarised): 96 s on 16 vCPUs (AMD EPYC).", "Together these used 50 vCPU-minutes."]}}